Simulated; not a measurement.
{"formula": "Sr2BiNiO6", "space_group": "P2_1/c", "property": "magnetic moments under pressure", "method": {"name": "r²SCAN+U (U = 2.4 eV on Ni), from cells of slightly less and more volume with the shape and atoms relaxed, at 0 K", "program": "dft", "known_error": "In our tests of r²SCAN on three strongly magnetic metals, the net moment's fall with pressure was within 12% of the measured one in two of them, but three times too small in YFe₂, and in 29 crystals whose d ln m/d ln V was 1 or more, another meta-GGA found no magnetic order in half, and typically differed by a factor of two in the rest."}, "notes": ["The values leave out spin–orbit coupling.", "The remaining notes are on the crystal's structure and ground state.", "r²SCAN+U can choose the wrong magnetic order, or give one to a crystal that really has none."], "caution": "The crystal's structure or ground state is in some doubt; see the notes after the results.", "values": {"log_moment_slope_with_log_volume": 1.47, "hydrostatic_bulk_modulus_GPa": 121}, "structure": {"cell": {"a": 5.609, "b": 5.583, "c": 9.873, "beta": 123.05}, "sites": [["Sr", "4e", 0.2645, 0.0285, 0.7538], ["Bi", "2a", 0, 0, 0], ["Ni", "2d", 0.5, 0, 0.5], ["O", "4e", 0.1843, 0.0053, 0.2464], ["O", "4e", 0.2651, 0.7047, 0.0365], ["O", "4e", 0.3323, 0.2264, 0.0347]], "relaxed_in": "r²SCAN+U (U = 2.4 eV on Ni)", "starting_structure": "a calculated one from the Alexandria database"}, "ground_state": {"method": "r²SCAN+U", "program": "dft", "energy_above_hull_meV_per_atom": 57, "magnetic_order": "ferromagnetic"}, "notes_on_the_results": {"notes": ["With 2% less and more volume (steps of 0.02 in ln V), and the shape and atoms relaxed, in the same magnetic order, the pressure changes by +2.56 and −2.28 GPa, which is a bulk modulus of 121 GPa. Each 1% of volume changes a by 0.26%, b by 0.26% and c by 0.33%, and the angles too.", "The integral of the spin density's size, which is 0.16 μB per atom, changes by −2.72% when squeezed and by +3.16% when stretched, so d ln m/d ln V is 1.47. The net moment doesn't change.", "The remaining notes are on the crystal's structure and ground state.", "The gap depends on the magnetic order: on the k-points of the final runs in r²SCAN+U, an order with opposed spins at +6.9 meV per Ni has a gap of about 0.6 eV, where the given order has none.", "The crystal comes out as a metal with its U, which suits insulators: a U favours moments, and an order of charges or orbitals that would open a gap can be missed."]}, "run_times": {"this_property": ["r²SCAN+U relaxation in a fixed cell, 9 runs (20 atoms, 350 k-points, spin-polarised): from 36 s (2 steps) to 3.8 min (4 steps) on 16 vCPUs, summing to 19 min."]}}